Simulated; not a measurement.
{"formula": "Mn2F7", "space_group": "P-1", "property": "band gap", "method": {"name": "HSE06, without phonons or spin–orbit coupling", "program": "dft", "known_error": "In our tests on 44 magnetic insulators of 3d metals, HSE06 missed the measured gap, mostly an edge of absorption, by 0.7 eV on average, and was usually too wide."}, "notes": ["Whether the gap is direct is judged in the zone of the magnetic cell, which is twice as large as the crystal's primitive cell and folds its bands.", "Excitations within a partly filled d shell can absorb light far below this gap.", "The remaining notes are on the crystal's structure and ground state.", "r²SCAN+U+rVV10 can choose the wrong magnetic order, or give one to a crystal that really has none."], "caution": "The crystal's structure or ground state is in some doubt; see the notes after the results.", "values": {"band_gap_eV": 4.22, "gap_type": "direct", "least_direct_gap_eV": 4.22, "sizes_of_the_largest_moments_within_atomic_spheres_μB": {"Mn": 3.12}}, "structure": {"cell": {"a": 5.223, "b": 5.883, "c": 8.281, "alpha": 72.75, "beta": 77.24, "gamma": 85.51}, "sites": [["Mn", "2i", 0.2146, 0.4551, 0.3239], ["Mn", "2i", 0.2796, 0.2954, 0.8119], ["F", "2i", 0.0521, 0.6041, 0.1165], ["F", "2i", 0.1003, 0.1767, 0.3581], ["F", "2i", 0.1685, 0.4051, 0.59], ["F", "2i", 0.1878, 0.0131, 0.8351], ["F", "2i", 0.3625, 0.2364, 0.0098], ["F", "2i", 0.3721, 0.7524, 0.2949], ["F", "2i", 0.4148, 0.609, 0.7472]], "relaxed_in": "r²SCAN+U+rVV10 (U = 1.7 eV on Mn)", "starting_structure": "a calculated one from the Materials Project"}, "ground_state": {"method": "r²SCAN+U+rVV10", "program": "dft", "energy_above_hull_meV_per_atom": 91, "band_gap_eV": 2.68, "magnetic_order": "antiferromagnetic"}, "notes_on_the_results": {"notes": ["The remaining notes are on the crystal's structure and ground state.", "Another structure of this formula, one from the Materials Project in space group P2_1, lies 65 meV per atom below the crystal."]}, "run_times": {"this_property": ["HSE06 single point with band energies (36 atoms, 24 k-points, bands at 6 k-points, spin-polarised): 82 s on 32 vCPUs (AMD EPYC)."]}}